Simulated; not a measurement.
{"formula": "AgFe3(SO4)2(OH)6", "space_group": "R-3m", "property": "altermagnetism and spin splitting", "method": {"name": "r²SCAN+U (U = 2.5 eV on Fe)", "program": "dft", "known_error": "Its classing of a given order agreed with a second analysis for all 137 antiferromagnets in our tests, so it is as sure as the calculated order and structure."}, "notes": ["These values belong to the calculated collinear order, which may well not be the real one, and another order would have others.", "The remaining notes are on the crystal's structure and ground state.", "In our tests on oxides, the gap in r²SCAN with a U missed measured ones by 0.5 eV on average, and was about as often too wide as too narrow.", "r²SCAN+U can choose the wrong magnetic order, or give one to a crystal that really has none."], "caution": "The crystal's structure or ground state is in some doubt; see the notes after the results.", "values": {"is_altermagnet": false, "largest_spin_moment_within_a_sphere_μB": 4.05}, "structure": {"cell": {"a": 7.374, "c": 16.433}, "sites": [["Ag", "3a", 0, 0, 0], ["Fe", "9d", 0.5, 0, 0.5], ["H", "18h", 0.1377, 0.8623, 0.5571], ["S", "6c", 0, 0, 0.3132], ["O", "6c", 0, 0, 0.4025], ["O", "18h", 0.1097, 0.8903, 0.7166], ["O", "18h", 0.1252, 0.8748, 0.1325]], "relaxed_in": "r²SCAN+U (U = 2.5 eV on Fe)", "starting_structure": "a measured one from the Crystallography Open Database"}, "ground_state": {"method": "r²SCAN+U", "program": "dft", "energy_above_hull_meV_per_atom": 0, "magnetic_order": "antiferromagnetic"}, "notes_on_the_results": {"notes": ["In the calculated order, spins are opposed in 2/3 of the Fe–Fe pairs at 3.69 Å. The real crystal's pattern can be another.", "It isn't an altermagnet, since a translation takes one spin's atoms to the other's, which makes the two spins' bands the same at every k-point. None of the orders that were searched is one.", "The remaining notes are on the crystal's structure and ground state.", "A non-collinear magnetic order, of which none was calculated, is likely to be lower.", "In its magnetic order, a distortion shifts atoms by up to 0.06 Å, which is averaged out in the structure that is given."]}}